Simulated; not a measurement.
{"formula": "KClF6", "space_group": "R-3", "property": "phonon spectrum", "method": {"name": "harmonic phonons by finite displacements in r²SCAN", "program": "The DFT code for the forces and phonopy 4.13 for the interpolation, with our own scripts for the force constants and sums", "known_error": "In our tests of r²SCAN on insulators without moments, the highest optical frequency at Γ, without any longitudinal shift, was typically 1.3% from the measured one (91 crystals) and the entropy at 298 K 1.2% (62), with nine in ten within about 6 and 4%, but one soft polar mode was 30% too low."}, "notes": ["The force constants are from frozen waves at 6 distinct wavevectors, on a superlattice that is at least 12 Å across. One further wave was calculated apart, and the interpolation doesn't use it.", "The LO–TO splitting is from Born charges and ε∞ found by perturbation theory with r²SCAN.", "The optical frequencies at Γ are without the shift of the longitudinal modes.", "The sums over the modes are given whether or not the crystal survives to each temperature, and leave out anharmonicity and thermal expansion.", "An instability between the calculated wavevectors could be missed, as could a weak one to a uniform strain.", "The Debye temperature is that of a Debye spectrum with the same mean frequency, and can lie far from the usual one, which rests on the sound waves.", "Wavevectors q are in the reciprocal axes of the conventional cell. After ≡ comes the shortest equivalent one.", "The remaining notes are on the crystal's structure and ground state.", "The gap of a halide in r²SCAN is typically 25 to 35% too narrow, by our tests."], "caution": "Some of these results are doubtful; see the notes after them.", "values": {"has_imaginary_modes": false, "highest_frequency_cm-1": 714, "optical_frequencies_at_gamma_cm-1": [68, 84, 84, 96, 96, 110, 173, 173, 200, 230, 230, 234, 277, 279, 279, 369, 369, 546, 566, 572, 572], "highest_longitudinal_frequency_at_gamma_cm-1": 714, "frequencies_at_zone_boundary_cm-1": {"q = (0, 1/2, 1)": [45, 53, 63, 68, 85, 88, 94, 101, 120, 158, 189, 199, 219, 234, 249, 262, 276, 284, 366, 387, 544, 551, 627, 670], "q = (1/2, 0, 1/2)": [47, 58, 59, 70, 82, 91, 99, 111, 141, 178, 181, 202, 225, 232, 247, 269, 278, 283, 365, 374, 544, 554, 578, 714], "q = (0, 0, 3/2) ≡ (0, 1, 1/2)": [71, 71, 75, 93, 93, 95, 95, 103, 125, 159, 159, 192, 220, 220, 242, 263, 263, 285, 388, 388, 544, 602, 602, 608]}, "dispersion_cm-1": {"(ζ, 0, 0)": {"ζ = 0": [0, 0, 0, 68, 84, 96, 96, 110, 120, 173, 198, 200, 230, 234, 236, 277, 279, 279, 369, 369, 546, 566, 572, 710], "ζ = 3/8*": [27, 43, 65, 76, 80, 85, 101, 106, 117, 169, 194, 200, 225, 233, 237, 276, 278, 281, 362, 375, 546, 570, 586, 691], "ζ = 3/4*": [50, 64, 66, 70, 77, 91, 96, 103, 122, 168, 190, 198, 222, 228, 249, 267, 273, 286, 365, 384, 543, 583, 624, 657], "ζ = 9/8*": [53, 58, 64, 73, 78, 94, 98, 101, 122, 175, 188, 197, 221, 227, 252, 265, 271, 287, 371, 381, 542, 596, 637, 640], "ζ = 3/2": [45, 53, 63, 68, 85, 88, 94, 101, 120, 158, 189, 199, 219, 234, 249, 262, 276, 284, 366, 387, 544, 551, 627, 670]}, "(ζ, ζ, 0)": {"ζ = 0": [0, 0, 0, 68, 84, 96, 96, 110, 120, 173, 198, 200, 230, 234, 236, 277, 279, 279, 369, 369, 546, 566, 572, 710], "ζ = 1/6*": [22, 30, 57, 72, 80, 91, 97, 112, 115, 171, 195, 201, 227, 231, 238, 277, 279, 280, 363, 374, 546, 568, 582, 698], "ζ = 1/4*": [33, 41, 69, 75, 82, 89, 96, 105, 118, 168, 193, 200, 225, 230, 241, 273, 279, 281, 360, 378, 546, 563, 596, 687], "ζ = 1/3*": [42, 48, 68, 72, 85, 92, 95, 98, 120, 164, 190, 200, 222, 231, 244, 268, 278, 283, 361, 383, 545, 558, 611, 678], "ζ = 1/2": [45, 53, 63, 68, 85, 88, 94, 101, 120, 158, 189, 199, 219, 234, 249, 262, 276, 284, 366, 387, 544, 551, 627, 670]}, "(0, 0, ζ)": {"ζ = 0": [0, 0, 0, 68, 84, 84, 96, 96, 167, 173, 173, 204, 230, 230, 256, 277, 279, 279, 369, 369, 546, 572, 572, 714], "ζ = 3/8": [25, 25, 65, 72, 78, 78, 100, 100, 145, 184, 184, 203, 229, 229, 255, 277, 277, 280, 366, 366, 545, 592, 592, 702], "ζ = 3/4": [43, 43, 68, 82, 82, 86, 97, 97, 122, 190, 190, 200, 226, 226, 254, 272, 272, 285, 367, 367, 544, 619, 619, 667], "ζ = 9/8*": [61, 67, 67, 75, 75, 98, 102, 102, 120, 176, 176, 195, 222, 222, 251, 266, 266, 287, 381, 381, 542, 613, 613, 628], "ζ = 3/2": [71, 71, 75, 93, 93, 95, 95, 103, 125, 159, 159, 192, 220, 220, 242, 263, 263, 285, 388, 388, 544, 602, 602, 608]}}, "density_of_states": {"bin_width_cm-1": 40, "percent_of_modes": [2, 16, 16, 4, 10, 11, 12, 4, 0, 8, 0, 0, 0, 5, 5, 3, 2, 2]}, "mean_frequency_cm-1": 248, "mean_frequency_by_element_cm-1": {"K": 96, "Cl": 469, "F": 237}, "debye_temperature_of_the_mean_frequency_K": 476, "widest_gap_cm-1": 152, "branch_groups": [{"branches": 12, "range_cm-1": [0, 204], "kinetic_energy_percent": {"F": 69, "K": 25}}, {"branches": 6, "range_cm-1": [219, 287], "kinetic_energy_percent": {"F": 98}}, {"branches": 2, "range_cm-1": [358, 389], "kinetic_energy_percent": {"F": 99}}, {"branches": 4, "range_cm-1": [541, 714], "kinetic_energy_percent": {"Cl": 54, "F": 46}}], "zero_point_energy_meV_per_atom": 46.2, "vibrational_free_energy_meV_per_atom": {"50 K": 45, "100 K": 42, "200 K": 25, "298 K": -2, "600 K": -122, "1000 K": -340}, "vibrational_entropy_J_per_K_mol_atoms": {"50 K": 4.1, "100 K": 10.7, "200 K": 21.7, "298 K": 29.7, "600 K": 45.7, "1000 K": 58.1}, "isochoric_heat_capacity_J_per_K_mol_atoms": {"50 K": 6.7, "100 K": 12.7, "200 K": 18.8, "298 K": 21.4, "600 K": 23.9, "1000 K": 24.5}, "isochoric_specific_heat_at_298_K_J_per_g_K": 0.909, "mean_on_site_force_constant_N_per_m": {"K": 26, "Cl": 580, "F": 88}, "rms_displacement_along_one_axis_at_298_K_Å": null, "rms_displacement_along_one_axis_at_0_K_Å": null, "rms_displacement_by_axis_at_298_K_Å": null}, "structure": {"cell": {"a": 7.396, "c": 7.11}, "sites": [["K", "3a", 0, 0, 0], ["Cl", "3b", 0, 0, 0.5], ["F", "18f", 0.0651, 0.2205, 0.6488]], "relaxed_in": "r²SCAN", "starting_structure": "a calculated one from the Alexandria database"}, "ground_state": {"method": "r²SCAN", "program": "dft", "energy_above_hull_meV_per_atom": 0, "magnetic_order": "none"}, "notes_on_the_results": {"notes": ["No mode is imaginary at the wavevectors that were calculated. Between them the interpolation dips to 23i cm⁻¹ in a few modes, which is probably its own error. Calculated directly at q = (1/5, 0, 1/5), where it gave 15i, the lowest mode is 22 cm⁻¹. At its other dips, calculated directly, the lowest mode is 25 cm⁻¹ at q = (0, 0, 3/8).", "The zone's boundary is listed only where a wave doubles the cell. The softest mode there has 57% of its kinetic energy on F, 26% on K and 17% on Cl, and moves the atoms mostly along c.", "The displacements are unsettled and may be far off, and the sums at 50 to 200 K are less sure than the rest, since they rest on the longest waves, which the interpolation makes too soft.", "The dispersion's lines are in the reciprocal axes of the conventional cell, and run from Γ up to the wave that doubles the primitive cell. A point with * is interpolated, which is least sure for the lowest branches, and can make a real mode imaginary. At ζ = 0 the longitudinal modes have their shift for that direction. Here the interpolation may well make the lowest modes too soft."]}, "run_times": {"this_property": ["r²SCAN single point, 44 runs: from 7 s (8 atoms, 128 k-points) to 39 s (16 atoms, 64 k-points) on 4 vCPUs (Intel Xeon), summing to 17 min.", "r²SCAN single point, 33 runs: from 7 s (32 atoms, 32 k-points) to 47 s (64 atoms, 16 k-points) on 16 vCPUs, summing to 12 min.", "r²SCAN DFPT permittivity and Born charges with their ground state (8 atoms, 100 k-points, further k-points of its own for the field's response): 7 s on 16 vCPUs (Intel Xeon).", "phonopy, phonon spectrum and thermal properties from given force constants (8 atoms): 3 s on 4 vCPUs (AMD EPYC).", "phonopy, phonon density of states from given force constants (8 atoms): 2 s on 4 vCPUs (AMD EPYC).", "phonopy, phonon dispersion from given force constants (8 atoms): 2 s on 4 vCPUs (AMD EPYC).", "Together these used 4.4 vCPU-hours."]}}